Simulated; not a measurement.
{"formula": "Cs3Nb2Cl9", "space_group": "P6_3/mmc", "property": "magnetic ground state among collinear orders", "method": {"name": "r²SCAN+rVV10", "program": "dft", "known_error": "On insulators without a U in our tests, it told rightly whether a magnet has a net moment or is an antiferromagnet in 124 of 135, missed measured ordered moments by 0.4 μB on average, and gave an order to 9 of 22 that really have none. Its competing phases and elements may have used one too. Put on one zero, their energies agreed within 0.13 meV per atom in nine of ten, but about one magnetic run in fifty ended in another state."}, "notes": ["The moments are spins alone, and a site's is that within a sphere whose radius is about 0.4 of its atom's shortest bond. That holds only a third to three quarters of a 4d or 5d ion's spin.", "A label such as Cl1 counts that element's sites, in the structure's order.", "Without a U, the gap in r²SCAN+rVV10 of a compound with moments on an open d shell can be several times too narrow."], "caution": "Some of these results are doubtful; see the notes after them.", "structure": {"cell": {"a": 7.352, "c": 17.286}, "sites": [["Cs", "2b", 0, 0, 0.25], ["Cs", "4f", "1/3", "2/3", 0.0753], ["Nb", "4f", "1/3", "2/3", 0.6736], ["Cl", "6h", 0.4959, 0.9918, 0.25], ["Cl", "12k", 0.1747, 0.3494, 0.5943]], "relaxed_in": "r²SCAN+rVV10", "starting_structure": "a calculated one from the Materials Cloud three-dimensional crystals database, as copied in the data set Massive Atomic Diversity"}, "values": {"magnetic_order": "antiferromagnetic", "kind_of_order_is_decided_in_this_method": true, "net_moment_μB_per_formula_unit": 0.0, "site_moments_μB": {"Nb": [0.55, -0.55], "Cl1": [0.05, -0.05]}, "list_of_orders": [{"order": "the ground state's order (spins opposed in none of the Nb–Nb pairs at 2.64 Å and 2/3 at 7.35 Å)", "energy_meV_per_magnetic_atom": -4.9}, {"order": "spins opposed in none of the Nb–Nb pairs at 2.64 Å and 5/9 at 7.35 Å", "energy_meV_per_magnetic_atom": -4.9}, {"order": "parallel spins", "energy_meV_per_magnetic_atom": 0}, {"order": "spins opposed in none of the Nb–Nb pairs at 2.64 Å and 1/3 at 7.35 Å", "energy_meV_per_magnetic_atom": 0.0}, {"order": "spins opposed in all of the Nb–Nb pairs at 2.64 Å and 5/9 at 7.35 Å", "energy_meV_per_magnetic_atom": 201}]}, "ground_state": {"method": "r²SCAN+rVV10", "program": "dft", "energy_above_hull_meV_per_atom": 0}, "notes_on_the_results": {"notes": ["By their coarse meshes of k-points, the list's energies can be several meV off.", "Spins are parallel out to 2.64 Å, and opposed in 2/3 of the Nb–Nb pairs at 7.35 Å and in 2/3 at 7.81 Å. The spins form alternating (110) layers, 3.7 Å apart.", "This is the lowest state found from ten collinear starts. The list's distances and energies, per Nb, are from rougher runs with fewer k-points, on the structure relaxed from parallel spins. With the full k-points, and relaxed only where that promised a gain, this state lies 4.9 meV per Nb below parallel spins. Relaxing this order promised next to no gain, so its structure is the one to which the parallel start relaxed. The list leaves out further states, from +99 up. In the list, the state at +201 is a metal."]}}